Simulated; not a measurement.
{"formula": "Ca3Ni6P5", "space_group": "Pmmn", "property": "plasma frequency and Fermi velocity", "method": {"name": "r²SCAN", "program": "The DFT code and BoltzTraP2 26.3.1", "known_error": "In our tests on 28 metals, its plasma frequencies missed the measured ones by 13% in the median and were mostly too high, most of all in the magnets Fe and FeSn, at 1.7 and 2.6 times the measured."}, "notes": ["BoltzTraP2 interpolated the bands from 1620 irreducible k-points. The sums over the Fermi surface are at 300 K, without spin–orbit coupling. The plasma frequency is Drude's, unscreened. All electrons are taken to have one mean free path λ, which isn't calculated. Correlations that make electrons heavier are left out."], "values": {"plasma_frequency_eV": 2.91, "rms_fermi_velocity_1e5_m_per_s": 2.74, "resistivity_times_mean_free_path_1e-16_ohm_m2": 17.5, "lowest_plasma_frequency_eV": 2.0, "highest_plasma_frequency_eV": 3.95, "resistivity_times_mean_free_path_along_best_axis_1e-16_ohm_m2": 10.2, "resistivity_times_mean_free_path_along_worst_axis_1e-16_ohm_m2": 34.4}, "structure": {"origin_choice": 2, "cell": {"a": 3.732, "b": 11.5, "c": 9.549}, "sites": [["Ca", "2a", 0.25, 0.25, 0.2446], ["Ca", "4e", 0.25, 0.5966, 0.2485], ["Ni", "2b", 0.25, 0.75, 0.0038], ["Ni", "2b", 0.25, 0.75, 0.5228], ["Ni", "4e", 0.25, 0.078, 0.4896], ["Ni", "4e", 0.25, 0.5587, 0.8914], ["P", "2a", 0.25, 0.25, 0.6009], ["P", "4e", 0.25, 0.1234, 0.9889], ["P", "4e", 0.25, 0.5758, 0.6451]], "relaxed_in": "r²SCAN", "starting_structure": "a calculated one from the Alexandria database"}, "ground_state": {"method": "r²SCAN", "program": "dft", "energy_above_hull_meV_per_atom": 54, "magnetic_order": "none"}, "notes_on_the_results": {"notes": ["The plasma frequency is 3.95 eV along a, 2.42 along b and 2.00 along c, with a root mean square of 2.91. On their own k-mesh, these sums have 0.63 states per eV and atom at the Fermi level.", "The resistivity times λ is 10.2 × 10⁻¹⁶ Ω m² along a, 22.5 along b and 34.4 along c, with a harmonic mean of 17.5."]}, "run_times": {"this_property": ["r²SCAN single point with band energies, 12 runs (28 atoms, 108 k-points): from 48 s (bands at 99 k-points) to 3.9 min (bands at 320 k-points) on 16 vCPUs (Intel Xeon), summing to 17 min.", "BoltzTraP2, band interpolation and Boltzmann transport, 5 runs (28 atoms, 16 bands): from 3 s (99 irreducible k-points) to 15 s (1,620 irreducible k-points) on 4 vCPUs, summing to 30 s.", "Together these used 4.6 vCPU-hours."]}}